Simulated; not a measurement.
{"formula": "SrSnV2O8", "space_group": "P-3m1", "property": "band gap under pressure", "method": {"name": "r²SCAN, from cells of slightly less and more volume with the shape and atoms relaxed, at 0 K", "program": "dft", "known_error": "In our tests of r²SCAN on nine mostly stiff crystals without moments, the gap's dE/d ln V was on average 1.0 eV from the measured one and its dE/dP 7 meV per GPa, though a soft crystal's error per GPa can be many times that."}, "notes": ["The slopes leave out spin–orbit coupling, which can change them.", "The remaining notes are on the crystal's structure and ground state.", "In our tests on thirteen oxides of pentavalent V, the gap in r²SCAN was from 13% narrower than the measured one to 30% wider, and more often wider."], "caution": "The crystal's structure or ground state is in some doubt; see the notes after the results.", "structure": {"cell": {"a": 5.564, "c": 6.874}, "sites": [["Sr", "1a", 0, 0, 0], ["Sn", "1b", 0, 0, 0.5], ["V", "2d", "1/3", "2/3", 0.2363], ["O", "2d", "1/3", "2/3", 0.999], ["O", "6i", 0.1617, 0.8383, 0.3102]], "relaxed_in": "r²SCAN", "starting_structure": "a calculated one from the Alexandria database"}, "values": {"gap_slope_with_pressure_meV_per_GPa": 27.2, "gap_slope_with_log_volume_eV": -2.11, "least_direct_gap_slope_with_log_volume_eV": -2.06, "hydrostatic_bulk_modulus_GPa": 77.5}, "ground_state": {"method": "r²SCAN", "program": "dft", "energy_above_hull_meV_per_atom": 33, "band_gap_eV": 3.66, "band_gap_with_spin_orbit_eV": 3.66, "magnetic_order": "none"}, "notes_on_the_results": {"notes": ["With 2% less and more volume (steps of 0.02 in ln V), and the shape and atoms relaxed, the pressure changes by +1.63 and −1.47 GPa, which is a bulk modulus of 77.5 GPa. Each 1% of volume changes a by 0.24% and c by 0.51%.", "The r²SCAN gap changes by +42 meV when squeezed and by −42 meV when stretched, so dE/d ln V is −2.11 eV and dE/dP is 27.2 meV per GPa.", "The least direct gap changes by +41 meV when squeezed and by −42 meV when stretched, so its dE/d ln V is −2.06 eV and its dE/dP is 26.6 meV per GPa.", "The remaining notes are on the crystal's structure and ground state.", "The crystal lies 33 meV per atom above another structure of this formula, one built by analogy with a form of SrSnP₂O₈, in space group C2/c."]}, "run_times": {"this_property": ["r²SCAN relaxation in a fixed cell, 5 runs (12 atoms, 288 k-points): from 5 s (1 step) to 10 s (5 steps) on 16 vCPUs (AMD EPYC), summing to 41 s.", "r²SCAN single point with band energies, 3 runs (12 atoms, 4×4×4 k-mesh, bands at 45 k-points): 11 to 12 s each on 4 vCPUs (AMD EPYC), summing to 34 s.", "Together these used 13 vCPU-minutes."]}}